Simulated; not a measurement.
{"material": "NbH₂ on 3C-SiC(001)", "family": "contacts to silicon carbide", "design": {"semiconductor": "3C-SiC", "face": "(001)", "contact": "NbH2"}, "name": "NbH₂ on 3C-SiC(001)", "semiconductor": "3C-SiC", "semiconductor_face": "(001)", "contact": "NbH2", "contact_structure": "relaxed from COD 9009022", "contact_space_group": "Fm-3m", "spin": "none, so any magnetic order is left out", "terminating_element": null, "segregated_element": null, "method": "Periodic cells of alternating semiconductor and contact, each with two interfaces and its own orientation of the contact, which takes the strain. The learned potential PET-MAD chose each cell's endings and arrangement. Our DFT code then relaxed all but the semiconductor's middle in r²SCAN (PAW, 480 eV). A barrier joins r²SCAN's Fermi level to the bulk's HSE06 band edges through the electrostatic potential in that middle, with spin–orbit coupling in the valence edge. It and the interface energy are means of the cell's two interfaces. The interface energy is against the bulk semiconductor and the strained contact, whose strain energy is the learned potential's, at the chemical potentials given, which are in the middle of any range that is left free, and against the pure element for any added atoms. That with no reservoir has each cell at the potentials that favour it least, of those that the two crystals allow. A relaxation has settled once its forces are under 0.12 eV/Å and the next step promises under 0.03 eV, or once they are under 0.35 eV/Å and two steps have gained under 0.03 eV.", "check_against_measurements": {"summary": "This method failed its comparison with measurements on such contacts. Against 8 published barriers of cleanly laid or reacted contacts on bare 6H-SiC, it was 0.39 eV off (root mean square), and 0.18 eV too high on average. Seven more, on oxygen-covered 3C-SiC, were 0.71 eV too low. Over all 15, the difference between two contacts was 0.51 eV off, which is worse than the 0.41 eV of predicting none, and had the right sign in only 12 of 23 pairs that differ by 0.2 eV or more. Most compounds, and interface energies, are unchecked. The calculated gaps are 0.11 to 0.14 eV under the measured ones in Hara's thesis (Kyoto University). So these values are this method's, and aren't known to be a real contact's.", "properties": {}}, "notes": ["with one cell, the barrier is that of the arrangement found, and another search could give a different one", "every interface is clean and at 0 K; the search lets the outer 3 to 4 Å of each crystal mix, which for a reactive metal can take up most or all of the contact, as that may be only 11 Å thick", "the search is short and can miss the lowest arrangement, and the barriers have no image lowering or band bending", "the k-mesh is shifted to leave out the zone's centre, so states at a band's very edge aren't sampled; a negative barrier means that the Fermi level lies in the band, and its size is rough", "VASP supplied the band edges' small steps from the k-mesh to the true extrema, and the spin–orbit shift"], "electron_barrier_eV": 0.87, "hole_barrier_eV": 1.35, "hse06_band_gap_eV": 2.22, "interface_energy_J_per_m2": 1.14, "interface_energy_with_no_reservoir_J_per_m2": 1.44, "values_are": "means over the cells", "cells_without_a_result": 0, "barrier_standard_error_eV": 0.27, "barrier_standard_error_is": "from the 0.27 eV by which such a contact's cells usually scatter", "chemical_potentials_against_the_elements_eV": {"Si": -0.36, "C": -0.36, "Nb": -0.41, "H": -0.2}, "cells": [{"contact_face": "(100)", "contact_strains_percent": [-4.2, -4.2], "area_angstrom2": 37.9, "formula": "C44H40Nb20Si48", "electron_barrier_eV": 0.87, "hole_barrier_eV": 1.35, "interface_energy_J_per_m2": 1.14, "k_mesh": [4, 4, 1], "largest_force_eV_per_angstrom": 0.079, "relaxation_settled": true, "thickest_mixed_layer_angstrom": 0.0, "contact_atoms": 60, "contact_atoms_over_3.6_angstrom_from_the_semiconductors": 36, "structure_from_the_learned_potential": {"lattice_angstrom": [[6.157, 0.0, 0.0], [0.0, 6.157, 0.0], [0.005, 0.026, 38.078]], "species": ["H", "H", "H", "H", "H", "H", "H", "H", "Nb", "Nb", "Nb", "Nb", "H", "H", "H", "H", "Si", "Si", "Si", "Si", "C", "C", "C", "C", "Si", "Si", "Si", "Si", "C", "C", "C", "C", "Si", "Si", "Si", "Si", "C", "C", "C", "C", "Si", "Si", "Si", "Si", "C", "C", "C", "C", "Si", "Si", "Si", "Si", "C", "C", "C", "C", "Si", "Si", "Si", "Si", "C", "C", "C", "C", "Si", "Si", "Si", "Si", "C", "C", "C", "C", "Si", "Si", "Si", "Si", "C", "C", "C", "C", "Si", "Si", "Si", "Si", "C", "C", "C", "C", "Si", "Si", "Si", "Si", "C", "C", "C", "C", "Si", "Si", "Si", "Si", "C", "C", "C", "C", "Si", "Si", "Si", "Si", "H", "H", "H", "H", "Nb", "Nb", "Nb", "Nb", "H", "H", "H", "H", "H", "H", "H", "H", "Nb", "Nb", "Nb", "Nb", "H", "H", "H", "H", "H", "H", "H", "H", "Nb", "Nb", "Nb", "Nb", "H", "H", "H", "H", "H", "H", "H", "H", "Nb", "Nb", "Nb", "Nb"], "cartesian_positions_angstrom": [[4.616, 1.544, -16.006], [4.616, 4.623, -16.006], [1.537, 4.623, -16.006], [1.537, 1.544, -16.006], [3.078, 3.077, -15.983], [3.078, -0.001, -15.983], [-0.001, 3.077, -15.983], [6.156, -0.001, -15.983], [1.54, 3.085, -14.714], [4.619, 6.164, -14.714], [4.619, 3.085, -14.714], [1.54, 6.164, -14.714], [4.617, 4.623, -13.643], [4.617, 1.544, -13.643], [1.538, 1.544, -13.643], [1.538, 4.623, -13.643], [6.157, 6.164, -12.532], [-0.0, 3.086, -12.532], [3.078, 3.086, -12.532], [3.078, 0.006, -12.532], [-0.002, 1.546, -11.44], [-0.002, 4.624, -11.44], [3.077, 4.624, -11.439], [3.077, 1.545, -11.441], [4.616, 1.545, -10.354], [1.538, 4.623, -10.352], [1.538, 1.545, -10.353], [4.617, 4.624, -10.352], [4.618, 3.084, -9.264], [1.539, 3.084, -9.263], [1.539, 0.006, -9.264], [4.617, 0.006, -9.264], [6.157, 3.083, -8.172], [3.079, 3.082, -8.173], [-0.0, 0.003, -8.172], [3.078, 0.003, -8.172], [0.0, 4.622, -7.079], [3.078, 1.543, -7.08], [0.0, 1.543, -7.08], [3.078, 4.621, -7.08], [4.618, 4.62, -5.99], [1.54, 4.62, -5.99], [4.618, 1.541, -5.991], [1.54, 1.541, -5.99], [1.539, 0.002, -4.9], [1.539, 3.08, -4.9], [4.618, 0.002, -4.9], [4.618, 3.08, -4.9], [3.079, 3.079, -3.81], [3.079, 0.0, -3.81], [6.157, 3.079, -3.81], [6.157, 0.0, -3.81], [3.079, 4.618, -2.721], [3.079, 1.539, -2.721], [6.157, 4.618, -2.721], [6.157, 1.539, -2.721], [4.618, 1.539, -1.633], [4.618, 4.618, -1.633], [1.539, 1.539, -1.633], [1.539, 4.618, -1.633], [4.618, 3.079, -0.544], [4.618, 0.0, -0.544], [1.539, 3.079, -0.544], [1.539, 0.0, -0.544], [0.0, 0.0, 0.544], [0.0, 3.079, 0.544], [3.079, 0.0, 0.544], [3.079, 3.079, 0.544], [0.0, 1.539, 1.633], [0.0, 4.618, 1.633], [3.079, 1.539, 1.633], [3.079, 4.618, 1.633], [1.539, 4.618, 2.721], [1.539, 1.539, 2.721], [4.618, 4.618, 2.721], [4.618, 1.539, 2.721], [1.539, 0.0, 3.81], [1.539, 3.079, 3.81], [4.618, 0.0, 3.81], [4.618, 3.079, 3.81], [3.079, 3.077, 4.9], [3.079, -0.002, 4.9], [6.158, 3.078, 4.9], [6.157, -0.001, 4.9], [6.158, 1.538, 5.99], [6.157, 4.616, 5.99], [3.079, 1.537, 5.99], [3.078, 4.616, 5.99], [4.618, 1.535, 7.082], [4.618, 4.614, 7.082], [1.54, 4.614, 7.082], [1.54, 1.536, 7.082], [4.618, 3.074, 8.171], [4.618, -0.004, 8.173], [1.54, 3.074, 8.173], [1.54, -0.004, 8.172], [0.0, 3.073, 9.262], [3.08, 3.072, 9.262], [0.001, 6.152, 9.262], [3.079, -0.007, 9.262], [3.079, 4.61, 10.349], [6.158, 4.612, 10.349], [3.079, 1.532, 10.349], [6.158, 1.534, 10.349], [1.54, 4.614, 11.44], [4.619, 4.614, 11.44], [1.54, 1.536, 11.44], [4.619, 1.536, 11.44], [0.006, 3.055, 12.547], [3.084, 6.134, 12.547], [0.006, 6.134, 12.547], [3.084, 3.055, 12.547], [1.542, 6.152, 13.62], [1.542, 3.074, 13.62], [4.621, 3.074, 13.62], [4.621, 6.152, 13.62], [1.543, 1.536, 14.895], [1.543, 4.614, 14.895], [4.622, 1.536, 14.895], [4.622, 4.614, 14.895], [0.001, 0.002, 14.918], [3.08, 0.002, 14.918], [3.08, 3.08, 14.918], [0.001, 3.08, 14.918], [3.082, 4.621, 16.066], [3.082, 1.542, 16.066], [0.004, 4.621, 16.066], [0.004, 1.542, 16.066], [3.078, 0.003, 17.29], [3.078, 3.082, 17.29], [-0.0, 0.003, 17.29], [-0.0, 3.082, 17.29], [4.621, 4.63, 17.289], [4.621, 1.551, 17.289], [1.543, 4.63, 17.289], [1.543, 1.551, 17.289], [1.538, 3.093, 18.493], [1.538, 0.014, 18.493], [4.617, 3.093, 18.493], [4.617, 0.014, 18.493], [1.543, 4.632, 19.7], [1.543, 1.554, 19.7], [4.621, 4.632, 19.7], [4.621, 1.554, 19.7], [3.078, 3.102, 19.702], [3.078, 0.023, 19.702], [-0.0, 3.102, 19.702], [-0.0, 0.023, 19.702], [0.003, 1.564, 20.922], [0.003, 4.643, 20.922], [3.081, 1.564, 20.922], [3.081, 4.643, 20.922]]}, "structure_relaxed_in_r2scan": {"lattice_angstrom": [[6.157, 0.0, 0.0], [0.0, 6.157, 0.0], [0.001, -0.003, 38.01]], "species": ["H", "H", "H", "H", "H", "H", "H", "H", "Nb", "Nb", "Nb", "Nb", "H", "H", "H", "H", "Si", "Si", "Si", "Si", "C", "C", "C", "C", "Si", "Si", "Si", "Si", "C", "C", "C", "C", "Si", "Si", "Si", "Si", "C", "C", "C", "C", "Si", "Si", "Si", "Si", "C", "C", "C", "C", "Si", "Si", "Si", "Si", "C", "C", "C", "C", "Si", "Si", "Si", "Si", "C", "C", "C", "C", "Si", "Si", "Si", "Si", "C", "C", "C", "C", "Si", "Si", "Si", "Si", "C", "C", "C", "C", "Si", "Si", "Si", "Si", "C", "C", "C", "C", "Si", "Si", "Si", "Si", "C", "C", "C", "C", "Si", "Si", "Si", "Si", "C", "C", "C", "C", "Si", "Si", "Si", "Si", "H", "H", "H", "H", "Nb", "Nb", "Nb", "Nb", "H", "H", "H", "H", "H", "H", "H", "H", "Nb", "Nb", "Nb", "Nb", "H", "H", "H", "H", "H", "H", "H", "H", "Nb", "Nb", "Nb", "Nb", "H", "H", "H", "H", "H", "H", "H", "H", "Nb", "Nb", "Nb", "Nb"], "cartesian_positions_angstrom": [[4.618, 1.542, -15.999], [4.618, 4.62, -15.999], [1.54, 4.62, -15.999], [1.54, 1.542, -15.999], [3.078, 3.084, -15.988], [3.078, 0.005, -15.988], [-0.0, 3.084, -15.988], [6.157, 0.005, -15.988], [1.539, 3.08, -14.744], [4.618, 6.158, -14.744], [4.618, 3.08, -14.744], [1.539, 6.158, -14.744], [4.617, 4.619, -13.673], [4.617, 1.54, -13.673], [1.539, 1.54, -13.673], [1.539, 4.619, -13.673], [6.157, 6.159, -12.55], [-0.0, 3.081, -12.55], [3.078, 3.081, -12.55], [3.078, 0.002, -12.55], [-0.0, 1.541, -11.45], [-0.0, 4.62, -11.45], [3.078, 4.62, -11.45], [3.078, 1.541, -11.45], [4.617, 1.541, -10.356], [1.539, 4.62, -10.356], [1.539, 1.541, -10.356], [4.617, 4.62, -10.356], [4.617, 3.08, -9.265], [1.539, 3.08, -9.265], [1.539, 0.002, -9.264], [4.617, 0.002, -9.265], [6.157, 3.08, -8.173], [3.078, 3.08, -8.173], [-0.001, 0.001, -8.173], [3.078, 0.002, -8.173], [0.0, 4.619, -7.082], [3.078, 1.54, -7.082], [0.0, 1.54, -7.082], [3.078, 4.619, -7.082], [4.618, 4.619, -5.991], [1.539, 4.618, -5.991], [4.618, 1.54, -5.991], [1.539, 1.54, -5.991], [1.539, 0.0, -4.9], [1.539, 3.079, -4.901], [4.618, 0.0, -4.901], [4.618, 3.079, -4.901], [3.079, 3.079, -3.81], [3.079, 0.0, -3.81], [6.157, 3.079, -3.81], [6.157, 0.0, -3.81], [3.079, 4.618, -2.721], [3.079, 1.539, -2.721], [6.157, 4.618, -2.721], [6.157, 1.539, -2.721], [4.618, 1.539, -1.633], [4.618, 4.618, -1.633], [1.539, 1.539, -1.633], [1.539, 4.618, -1.633], [4.618, 3.079, -0.544], [4.618, 0.0, -0.544], [1.539, 3.079, -0.544], [1.539, 0.0, -0.544], [0.0, 0.0, 0.544], [0.0, 3.079, 0.544], [3.079, 0.0, 0.544], [3.079, 3.079, 0.544], [0.0, 1.539, 1.633], [0.0, 4.618, 1.633], [3.079, 1.539, 1.633], [3.079, 4.618, 1.633], [1.539, 4.618, 2.721], [1.539, 1.539, 2.721], [4.618, 4.618, 2.721], [4.618, 1.539, 2.721], [1.539, 0.0, 3.81], [1.539, 3.079, 3.81], [4.618, 0.0, 3.81], [4.618, 3.079, 3.81], [3.079, 3.079, 4.902], [3.078, 0.0, 4.902], [6.157, 3.079, 4.902], [6.157, 0.0, 4.902], [6.157, 1.539, 5.994], [6.157, 4.618, 5.995], [3.079, 1.54, 5.994], [3.079, 4.618, 5.995], [4.618, 1.539, 7.086], [4.618, 4.618, 7.086], [1.539, 4.617, 7.086], [1.539, 1.539, 7.086], [4.618, 3.078, 8.18], [4.618, -0.0, 8.18], [1.54, 3.078, 8.179], [1.54, -0.0, 8.179], [0.0, 3.078, 9.272], [3.079, 3.078, 9.272], [0.0, 6.157, 9.272], [3.078, -0.0, 9.272], [3.079, 4.617, 10.368], [6.157, 4.618, 10.368], [3.079, 1.539, 10.368], [6.157, 1.539, 10.367], [1.54, 4.619, 11.469], [4.618, 4.619, 11.469], [1.54, 1.54, 11.469], [4.618, 1.54, 11.469], [0.002, 3.076, 12.595], [3.081, 6.154, 12.595], [0.002, 6.155, 12.595], [3.081, 3.076, 12.595], [1.542, 6.159, 13.667], [1.542, 3.08, 13.667], [4.62, 3.08, 13.667], [4.62, 6.159, 13.667], [1.54, 1.541, 14.912], [1.54, 4.62, 14.912], [4.619, 1.541, 14.912], [4.619, 4.62, 14.912], [0.002, 0.006, 14.925], [3.08, 0.006, 14.925], [3.08, 3.084, 14.924], [0.002, 3.084, 14.925], [3.08, 4.625, 16.095], [3.08, 1.546, 16.095], [0.001, 4.625, 16.095], [0.001, 1.546, 16.095], [3.082, 0.007, 17.28], [3.082, 3.086, 17.28], [0.004, 0.007, 17.28], [0.004, 3.086, 17.28], [4.619, 4.625, 17.282], [4.619, 1.547, 17.282], [1.541, 4.625, 17.282], [1.541, 1.547, 17.282], [1.543, 3.086, 18.471], [1.543, 0.008, 18.471], [4.622, 3.086, 18.471], [4.622, 0.008, 18.471], [1.542, 4.626, 19.663], [1.542, 1.547, 19.663], [4.62, 4.626, 19.663], [4.62, 1.547, 19.663], [3.082, 3.084, 19.66], [3.082, 0.005, 19.66], [0.004, 3.084, 19.66], [0.004, 0.005, 19.66], [0.002, 1.543, 20.844], [0.002, 4.622, 20.844], [3.08, 1.543, 20.844], [3.08, 4.622, 20.844]]}}], "notes_on_the_results": {"notes": ["the search could add or remove atoms at the chemical potentials given, as if from a reservoir, and the interface energy includes what that gained; had the two crystals been their only source, with pure elements left over, the same cells would give 1.44 J/m², or less if those elements reacted in turn"]}, "run_times": ["structure search with the learned potential PET-MAD, 3 runs (152 to 214 atoms): 748 to 979 s each on 16 vCPUs (AMD EPYC, Intel Xeon).", "r²SCAN relaxation in our DFT code (152 atoms): 85 s on 16 vCPUs (AMD EPYC).", "r²SCAN single point in our DFT code (152 atoms): 263 s on 16 vCPUs (AMD EPYC)."]}